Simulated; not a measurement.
{"formula": "C7H7N3O3", "space_group": "Pmn2_1", "property": "spin–orbit splittings at the band edges", "method": {"name": "r²SCAN with spin–orbit coupling", "program": "dft", "known_error": "In our tests on 11 semiconductors with no atom heavier than tellurium, r²SCAN's split-off energies were typically 5% under the measured ones (in Carrier and Wei, arXiv:cond-mat/0403409), while its gaps are usually too narrow, and its spin splittings have had only one test against measurement (Sakano et al., arXiv:1205.3005)."}, "notes": ["The bands, and so the gap, were made self-consistent with spin–orbit coupling, with no atom moved.", "Coordinates of k are in the reciprocal axes of the conventional cell.", "The remaining notes are on the crystal's structure and ground state.", "In a crystal of molecules, the gap in r²SCAN+rVV10 was typically 35 to 45% narrower than by G₀W₀ in our tests."], "structure": {"cell": {"a": 8.126, "b": 7.027, "c": 6.656}, "sites": [["C", "2a", 0, 0.0507, 0], ["C", "2a", 0, 0.3454, 0.4524], ["C", "2a", 0, 0.4399, 0.2632], ["C", "4b", 0.1449, 0.2054, 0.7258], ["C", "4b", 0.1488, 0.2991, 0.5442], ["H", "2a", 0, 0.8993, 0.9631], ["H", "4b", 0.1105, 0.0876, 0.0835], ["H", "4b", 0.2554, 0.1644, 0.8069], ["H", "4b", 0.2653, 0.3344, 0.4751], ["O", "2a", 0, 0.8913, 0.4063], ["O", "4b", 0.134, 0.7536, 0.6487], ["N", "2a", 0, 0.1594, 0.8112], ["N", "2a", 0, 0.5144, 0.1086], ["N", "2a", 0, 0.7988, 0.5685]], "relaxed_in": "r²SCAN+rVV10", "starting_structure": "a measured one from the Crystallography Open Database"}, "values": {"r²SCAN_gap_without_the_coupling_eV": 2.07, "r²SCAN_gap_with_the_coupling_eV": 2.07, "valence_top_at": "zone-boundary point k = (0, 0.5, 0)", "conduction_bottom_at": "near k = (0, 0.31, 0.02)", "valence_spin_splitting_meV": 0, "valence_spin_splitting_coefficient_α_eV_Å": "under 0.05", "conduction_spin_splitting_meV": 0}, "ground_state": {"method": "r²SCAN+rVV10", "program": "dft", "energy_above_hull_meV_per_atom": 460, "magnetic_order": "none"}, "notes_on_the_results": {"notes": ["Without the coupling, neither edge is a threefold level that lies clear of the other bands, so no split-off energy is given.", "Spins at the valence edge: the band's two branches lie within 1 meV of each other. Near the zone-boundary point k = (0, 0.5, 0) they have no splitting that is linear in k, or one with a coefficient under 0.05 eV Å.", "Spins at the conduction edge: the band's two branches lie within 1 meV of each other. The edge lies 0.169 Å⁻¹ from the zone-boundary point k = (0, 0.5, 0), where time reversal makes them meet, and 8.6 meV lower than the band there. That is more than the splitting, so the edge has been moved by something else, and no linear coefficient describes it.", "The remaining notes are on the crystal's structure and ground state.", "Its volume ends 5% smaller than in the measured structure from which it began. The calculation leaves out thermal and zero-point expansion."]}, "run_times": {"this_property": ["r²SCAN single point (40 atoms, 36 k-points): 13 s on 4 vCPUs (AMD EPYC).", "r²SCAN single point (40 atoms, 96 k-points): 11 s on 16 vCPUs (AMD EPYC).", "r²SCAN single point with band energies, 2 runs (40 atoms, 36 k-points): 7 s (bands at 13 k-points) and 13 s (bands at 67 k-points) on 16 vCPUs (AMD EPYC).", "r²SCAN+SOC single point with band energies (40 atoms, 36 k-points, with a search for the band edges over many further k-points): 2.5 min on 16 vCPUs (AMD EPYC).", "Together these used 49 vCPU-minutes."]}}